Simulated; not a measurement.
{"formula": "VNi6Ga", "space_group": "P4/mmm", "property": "electric field gradients and quadrupole couplings", "method": {"name": "r²SCAN", "program": "our DFT code", "known_error": "In our tests on 74 crystals, 83 quadrupole couplings of various elements lay typically 10% from the measured ones, and within 25% four times in five, though small ones can be far off."}, "notes": ["The gradients are for atoms at rest. Vzz is the tensor's principal value of largest size. A coupling is the size of eQVzz/h, for the isotope's tabulated quadrupole moment Q (Stone, IAEA, INDC(NDS)-0833, 2021). A site's number counts its element's sites in the structure's order."], "caution": "Some of these results are doubtful; see the notes after them.", "values": {"sites": {"V": {"Vzz_1e21_V_per_m2": 1.05, "asymmetry": 0.0, "isotope": "51V", "quadrupole_coupling_size_MHz": 1.32, "highest_NQR_line_MHz": 0.284}, "Ni1": {"Vzz_1e21_V_per_m2": -4.24, "asymmetry": 0.0, "isotope": "61Ni", "quadrupole_coupling_size_MHz": 16.6, "highest_NQR_line_MHz": 8.3}, "Ni2": {"Vzz_1e21_V_per_m2": -3.24, "asymmetry": 0.0, "isotope": "61Ni", "quadrupole_coupling_size_MHz": 12.7, "highest_NQR_line_MHz": 6.34}, "Ni3": {"Vzz_1e21_V_per_m2": -4.02, "asymmetry": 0.28, "isotope": "61Ni", "quadrupole_coupling_size_MHz": 15.8, "highest_NQR_line_MHz": 7.98}, "Ga": {"Vzz_1e21_V_per_m2": 0.48, "asymmetry": 0.0, "Vzz_axis": "along c", "isotope": "69Ga", "quadrupole_coupling_size_MHz": 1.99, "highest_NQR_line_MHz": 0.995}}}, "structure": {"cell": {"a": 3.525, "c": 7.034}, "sites": [["V", "1a", 0, 0, 0], ["Ni", "1c", 0.5, 0.5, 0], ["Ni", "1d", 0.5, 0.5, 0.5], ["Ni", "4i", 0, 0.5, 0.2436], ["Ga", "1b", 0, 0, 0.5]], "relaxed_in": "r²SCAN", "starting_structure": "a calculated one from the Materials Project"}, "ground_state": {"method": "r²SCAN", "program": "our DFT code", "energy_above_hull_meV_per_atom": 0, "magnetic_order": "none"}, "notes_on_the_results": {"notes": ["By Löwdin's projections, Ga's p orbital along the axis of Vzz holds 0.93 electrons, and the two across it 0.88 each on average. These counts move charge from anions to cations, so they compare only between sites with like neighbours, and to about 0.03 electron. In our tests an imbalance of under 0.2 electron followed the gradient poorly.", "The gradient at Ni1, Ni2 and Ni3 is less sure than the known error says. In our repeats of gradients over 0.3 × 10²¹ V/m² that passed our other checks, our DFT code's and VASP's sizes differed by over a quarter at 17 of 48 sites of Ni and 12 of 44 of Ir, against 4% of all others.", "At V, Ni1, Ni2 and Ni3, a coarser mesh of k-points may change the gradient by up to a quarter, or by 0.04 × 10²¹ V/m² where it is small."]}, "run_times": {"this_property": ["Our DFT code, r²SCAN single point with electric field gradients (8 atoms, 4,536 k-points): 23 s on 16 vCPUs (AMD EPYC).", "Our DFT code, r²SCAN single point with electric field gradients (8 atoms, 2,028 k-points): 36 s on 4 vCPUs (AMD EPYC).", "Our DFT code, r²SCAN single point (8 atoms, 980 k-points): 27 s on 4 vCPUs (AMD EPYC).", "Together these used 10 vCPU-minutes."]}}